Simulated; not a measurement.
{"subject": "Segregation of Ge to the coincidence interface of Cu(111) with Al-terminated α-Al2O3(0001)", "series": ["Guests at the coincidence interface of Cu(111) with Al-terminated α-Al2O3(0001), in which the guest changes", "Ge at the interfaces of Cu (fcc), in which the other material or the faces that meet changes"], "method": "Plane-wave PAW r²SCAN, at a cutoff of 540 eV, with no spin–orbit coupling, zero-point energy or entropy. The periodic cell has 175 sites and one guest for every 0.72 nm² of the interface, 9.1 Å from its images. Its size is fixed, and its second interface, whose atoms are held, is 15.0 Å away across the Cu. The learned potential PET-MAD proposed forms at the interface from 23 starts. r²SCAN relaxed 6 of those forms, mostly the likeliest to be lowest. The perfect crystal, in a cell of 108 sites, was searched likewise. The starts had the guest both on sites and in holes, and an atom that it replaces goes to the perfect crystal. A guest beside a vacancy wasn't tried, and a large one may lie lower there. Nor was it tried on the sites of the Al2O3 or inside that, where it may lie lower. Relaxations ran to 0.015 eV/Å, looser than the program's default, on 6 k-points with a Gaussian smearing of 0.25 eV. Each energy is a single point on 33 k-points, at a smearing of 0.15 eV, with a search for lower electronic states, extrapolated to no smearing. In those the program solves a few k-points and interpolates to the rest, which isn't its default, and the search's trials take a coarser mesh. The other cells' meshes are about as dense. The other methods are such single points on r²SCAN's lowest structures, scaled to their own volume of Cu: PBEsol (510 eV, lengths × 0.9964) and RPBE (510 eV, lengths × 1.0269). Neighbours are an element's atoms up to 1.25 times as far as its nearest. A segregation energy is a form's energy less that of the guest's lowest form in the perfect crystal, so a negative one means that the interface binds it. Whether the guest would dissolve or precipitate isn't tested.", "known_errors": "In our tests on 6 cases at interfaces, twice the area moved the lowest segregation energy by 0.04 eV on average (8% of the mean size, and at most 0.11 eV), and the change in the work of separation by 0.07 eV on average (8% of the mean size, and at most 0.18 eV). Harder searches on other potentials found a form over 0.05 eV lower, in the bulk or at the interface, in none of 20 random cases, and on the faces in 4 of 20. None of those tests had a compound wire or SiO2. ", "lab_check": "Too few measurements could be compared to pass or fail our segregation energies at interfaces. Against the only one, a loosely measured enthalpy at Al's interface with Al₂O₃, r²SCAN bound the guest too weakly, by 57% of the measured size.", "clean_interface": {"method": "r²SCAN", "surface_cells_of_wire_and_partner": [13, 4], "angle_between_their_shortest_lattice_vectors_deg": 13.9, "wire_strain_percent": 0, "partner_principal_strains_percent": [-4.2, -4.2], "wire_thickness_A": 15.0, "partner_thickness_A": 10.1, "wire_atoms_in_a_full_layer": 13, "wire_atoms_added_at_the_interface": 4, "wires_outer_layers": [{"atoms": 4, "spacing_from_the_partners_first_layer_A": 0.79}, {"atoms": 13, "spacing_from_the_partners_first_layer_A": 2.64}], "pairs_across_the_interface": {"Cu-Al": {"shortest_A": 2.63, "within_3.04_A": {"pairs_per_nm2": 30.6, "mean_A": 2.77}}, "Cu-O": {"shortest_A": 2.0, "within_2.38_A": {"pairs_per_nm2": 16.7, "mean_A": 2.08}}}, "work_of_separation_J_m2": 1.68, "parted_face": "The faces keep the interface's own arrangement or number of atoms, so they aren't both perfect.", "work_of_adhesion_against_a_perfect_face_J_m2": 1.05, "work_of_parting_one_layer_within_the_wire_J_m2": 2.94, "found_by": "learned potentials' searches over translations and the number of the wire's atoms, with the lowest forms relaxed in r²SCAN. The orientation and termination were chosen, and the interface was kept sharp.", "works_between_the_materials": "They're of this form in a slab with the oxide's far face bare, since a second interface raises them."}, "in_the_perfect_crystal": [{"form": "in place of Cu", "r²SCAN": {"site_without_the_guest": {"neighbours": "12 Cu at a mean 2.53 Å", "Voronoi_volume_A3": 11.4}, "guest_to_neighbours_A": {"Cu": [2.55, 2.55, 2.55, 2.55, 2.55, 2.55, 2.55, 2.55, 2.55, 2.55, 2.55, 2.55]}, "guest_Voronoi_volume_A3": 11.8, "largest_move_of_the_host_A": 0.03, "guest_Bader_charge_e": -0.04}}], "at_the_interface": [{"form": "in place of Cu, 1.7 Å from the plane", "such_places_per_nm2": 4.17, "r²SCAN": {"site_without_the_guest": {"neighbours": "10 Cu at a mean 2.48 Å", "Voronoi_volume_A3": 11.8}, "guest_to_neighbours_A": {"Cu": [2.25, 2.44, 2.46, 2.46, 2.48, 2.49, 2.55, 2.62, 2.62, 2.69]}, "guest_Voronoi_volume_A3": 12.2, "largest_move_of_the_host_A": 0.09, "guest_Bader_charge_e": -0.07, "segregation_energy_eV": -0.41}}, {"form": "in place of Cu, 1.6 Å from the plane", "such_places_per_nm2": 4.17, "r²SCAN": {"site_without_the_guest": {"neighbours": "10 Cu at a mean 2.51 Å and 2 Al at a mean 3.52 Å", "Voronoi_volume_A3": 12.9}, "guest_to_neighbours_A": {"Cu": [2.37, 2.45, 2.53, 2.54, 2.57, 2.57, 2.57, 2.57, 2.58, 2.59]}, "guest_Voronoi_volume_A3": 13.2, "largest_move_of_the_host_A": 0.05, "guest_Bader_charge_e": -0.06, "segregation_energy_eV": -0.37}}, {"form": "in place of Cu, 1.5 Å from the plane", "such_places_per_nm2": 4.17, "r²SCAN": {"site_without_the_guest": {"neighbours": "10 Cu at a mean 2.55 Å and 1 Al at a mean 2.68 Å", "Voronoi_volume_A3": 12.6}, "guest_to_neighbours_A": {"Cu": [2.47, 2.51, 2.53, 2.55, 2.56, 2.57, 2.59, 2.6, 2.62, 2.7], "Al": [2.76]}, "guest_Voronoi_volume_A3": 13.1, "largest_move_of_the_host_A": 0.1, "guest_Bader_charge_e": -0.37, "segregation_energy_eV": -0.28}}, {"form": "in place of Cu, 1.4 Å from the plane", "such_places_per_nm2": 4.17, "r²SCAN": {"site_without_the_guest": {"neighbours": "10 Cu at a mean 2.56 Å, 1 Al at a mean 2.92 Å and 3 O at a mean 3.74 Å", "Voronoi_volume_A3": 13.3}, "guest_to_neighbours_A": {"Cu": [2.45, 2.51, 2.51, 2.52, 2.57, 2.58, 2.58, 2.59, 2.63, 2.64], "Al": [3.03], "O": [3.33, 3.98, 4.13]}, "guest_Voronoi_volume_A3": 13.4, "largest_move_of_the_host_A": 0.11, "guest_Bader_charge_e": -0.14, "segregation_energy_eV": -0.24}}, {"form": "in place of Cu, 1.5 Å from the plane (the roomiest site)", "such_places_per_nm2": 1.39, "r²SCAN": {"site_without_the_guest": {"neighbours": "9 Cu at a mean 2.55 Å", "Voronoi_volume_A3": 14.7}, "guest_to_neighbours_A": {"Cu": [2.51, 2.51, 2.51, 2.56, 2.56, 2.56, 2.61, 2.61, 2.61]}, "guest_Voronoi_volume_A3": 15.0, "largest_move_of_the_host_A": 0.07, "guest_Bader_charge_e": 0.04, "segregation_energy_eV": -0.2}}, {"form": "in place of Cu, 0.3 Å from the plane, towards the Al2O3 (the tightest site)", "such_places_per_nm2": 1.39, "r²SCAN": {"site_without_the_guest": {"neighbours": "3 O at a mean 2.07 Å, 3 Cu at a mean 2.39 Å and 4 Al at a mean 2.75 Å", "Voronoi_volume_A3": 11.4}, "guest_to_neighbours_A": {"O": [1.93, 1.93, 1.93], "Cu": [2.43, 2.44, 2.45]}, "guest_Voronoi_volume_A3": 10.8, "largest_move_of_the_host_A": 0.16, "guest_Bader_charge_e": 1.14, "segregation_energy_eV": 0.1}}], "lowest_form": {"segregation_energy_eV": {"r²SCAN": -0.41, "PBEsol": -0.36, "RPBE": -0.36}, "agreement": "The methods agree on the sign. In r²SCAN, PBEsol and RPBE the interface binds the guest. They span 0.05 eV, or 12% of the largest."}, "cohesion": {"method": "The cell is parted between its two materials by 13 Å of vacuum, with a dipole correction, and relaxed. The change in the work of separation is the guest's energy on the faces less that in its lowest form at the interface (Rice and Wang's measure), so a positive one strengthens it and a negative one embrittles it. This is ideal brittle parting, with no plasticity, and it matters only as far as the guest gathers there. r²SCAN relaxed 4 of the potential's forms on the faces. The two materials stay joined at the cell's second interface.", "lab_check": "This sort missed its lab check, of the sign of a guest's effect on adhesion. With the guest in the lowest form that counted on either face, r²SCAN (in some cases r²SCAN+rVV10) had the right sign in 12 of 13 cases where it lowers a measured adhesion, and in 6 of 11 where it raises one (3 of 11 before we found values on oxides' faces unsound, and stopped counting them). With the guest kept on the wire's face those were 9 of 13 and 9 of 11. Most of the measurements are loose, and a bare face can be far more reactive than a real one.", "doubts": ["Some of these results are doubtful; see the notes after them."], "with_the_guest_on_the_face_of_the_wire": {"form": "in place of Cu, 0.2 Å beyond the outermost plane of the face of Cu, which is only of adatoms", "r²SCAN": {"site_without_the_guest": {"neighbours": "6 Cu at a mean 2.44 Å"}, "guest_to_neighbours_A": {"Cu": [2.39, 2.39, 2.39, 2.58, 2.58, 2.58]}, "largest_move_of_the_host_A": 0.09, "guest_Bader_charge_e": -0.02, "change_in_work_function_eV": 0.17, "segregation_energy_eV": -1.13}, "change_in_work_of_separation_eV_per_guest": {"r²SCAN": -0.72, "PBEsol": -0.7, "RPBE": -0.53}, "at_this_coverage": {"r²SCAN": {"J_m2": -0.16, "percent_of_the_clean_work": -9.5}}, "agreement": "The methods agree on the sign. In r²SCAN, PBEsol and RPBE it lowers the work of this parting, which may not be the easiest. They span 0.19 eV, or 26% of the largest."}, "with_the_guest_on_the_face_of_the_other_material": "No value is given. In this cell a guest there can trade electrons with the wire, through the second interface, which it couldn't once they were parted. ", "notes_on_the_results": {"doubts": ["So its faces are metastable, and the value of a guest that disturbs them is unsure by up to about 0.6 eV."]}}, "structure": {"about": "The lowest form at the interface, relaxed in r²SCAN, in Å, from the guest outwards. The interface is normal to z.", "cell": [[8.849, 2.19, 0.0], [-6.321, 6.569, 0.0], [0.0, 0.0, 25.072]], "atoms": "Ge 0.00 0.00 0.00; Cu -0.83 -0.63 2.00; Cu 1.23 0.67 -2.00; Cu -1.35 0.66 -1.94; Cu 2.46 -0.06 0.12; Cu 1.23 2.14 0.24; Cu -0.05 -1.56 -1.94; Cu -1.36 2.15 0.20; Cu -2.60 -0.12 0.24; Cu 1.19 -2.32 0.24; Cu -1.32 -2.33 0.24; Al 1.24 1.35 2.82; Cu -0.06 2.82 -1.96; Cu 2.46 -1.56 -1.91; O 0.73 -0.16 3.45; Cu -2.57 -1.57 -1.90; O -1.65 0.60 3.49; O -1.08 -1.86 3.51; Al -0.02 -3.04 2.79; Cu 2.48 2.84 -1.90; Cu -0.05 1.37 -4.03; Al -3.21 0.29 2.79; Cu 3.73 0.64 -1.97; Cu 1.21 -0.82 -4.02; Cu -1.32 -0.82 -3.99; Cu -2.57 2.85 -1.96; Cu 3.77 0.64 2.01; O 0.18 2.53 3.50; Cu -3.84 2.01 -0.04; Cu 3.71 -2.27 0.21; Cu -3.84 0.61 -1.99; Cu 1.19 -3.74 -1.94; Cu 0.78 3.82 2.00; Cu -1.31 -3.73 -1.93; O 1.51 -2.67 3.52; O 2.79 1.69 3.50; Al -0.66 -0.46 4.78; O 3.34 -0.74 3.49; Cu 2.48 1.38 -4.01; Al 1.87 -1.18 4.44; Cu -2.58 1.37 -4.02; Cu 4.98 -0.12 0.11; Cu -0.05 -3.01 -4.00; Al -1.30 2.09 4.44; Cu -5.08 -0.09 0.11; O -3.68 -1.23 3.50; Cu -3.81 3.05 1.99; O -2.40 3.16 3.50; Cu 1.22 3.56 -3.99; Cu -1.32 3.56 -4.02; Cu 3.73 -0.82 -4.01; Al 4.42 -1.91 2.78; Cu 4.97 -1.54 -1.98; Cu 2.47 -3.01 -3.99; Cu -3.83 -0.83 -4.01; Al -2.56 -2.30 4.44; Cu -2.58 -3.01 -4.01; O -4.26 1.48 3.46; O -0.31 1.07 5.69; O 0.49 -1.52 5.69; Cu -0.05 -0.09 -6.08; Al 3.77 0.63 4.78; O 2.26 0.18 5.69; O -2.17 -0.93 5.69; Al 0.61 3.91 4.78; O -2.67 1.76 5.69; Cu 1.22 2.11 -6.08; Cu -1.31 2.10 -6.07; Cu 2.49 -0.09 -6.07; Cu 6.18 -2.25 -0.03; Cu 1.22 -2.28 -6.07; Cu -2.57 -0.09 -6.08; Cu -1.31 -2.28 -6.06; O 1.76 2.85 5.70; Cu -5.11 1.37 -4.01; O -0.90 3.46 5.69; Cu -6.38 2.12 0.23; Al -3.82 2.83 4.77; O 2.85 -2.20 5.69; O -1.58 -3.31 5.69; Al 1.24 1.37 6.61; O 5.98 -1.59 3.45; Al -0.03 -3.01 6.60; Al -5.70 1.00 4.45; Al -3.18 0.27 6.61; Al 1.87 -1.19 7.05; O -4.73 -0.02 5.69; Al -1.29 2.10 7.05; Cu -3.83 2.10 -6.07; Cu 3.74 -2.28 -6.07; O 4.92 -0.44 5.69; Al -2.56 -2.28 7.05; Cu 5.01 -0.09 -6.07; Cu -5.10 -0.09 -6.07; O 0.82 0.01 7.90; O -6.83 2.04 3.52; O -1.80 0.60 7.91; O -5.32 2.36 5.69; Al 4.40 -1.92 6.61; O -1.00 -1.97 7.90; Cu 1.24 0.64 -8.12; Cu -0.04 -1.54 -8.12; Cu -1.30 0.64 -8.14; O 0.26 2.40 7.91; O 1.36 -2.69 7.90; O 2.62 1.69 7.91; Cu -0.04 2.83 -8.14; Cu 2.48 -1.56 -8.14; O 3.42 -0.88 7.91; Cu -2.56 -1.55 -8.14; O -3.60 -1.09 7.91; O -2.33 3.29 7.91; Cu 2.49 2.84 -8.14; Al -0.66 -0.46 8.95; Cu 3.75 0.64 -8.14; Cu -2.57 2.82 -8.14; Cu -3.84 0.63 -8.12; Cu 1.23 -3.74 -8.12; Cu 6.28 -2.28 -6.07; O -4.16 1.31 7.91; Cu -1.31 -3.75 -8.12; Cu -6.37 2.10 -6.06; Al -5.72 1.00 7.06; Al 1.24 1.36 9.18; Al -0.03 -3.01 9.17; Cu 5.01 -1.54 -8.11; Al -3.20 0.28 9.18; Al 3.76 0.64 8.96; Al 0.60 3.92 8.95; O 5.78 -1.59 7.90; Al -3.82 2.83 8.95; O -0.21 0.91 10.12; O 0.30 -1.54 10.09; Cu 0.01 1.36 -10.17; Cu 1.21 -0.80 -10.17; Cu -1.28 -0.79 -10.21; Al 4.40 -1.91 9.18; O -2.08 -0.73 10.13; O 2.35 0.33 10.11; Cu -0.03 -3.01 -10.13; Cu -2.59 1.33 -10.17; Cu 2.50 1.39 -10.20; O -6.76 2.19 7.90; O 1.55 2.83 10.13; O -2.87 1.75 10.12; O -1.47 -3.46 10.09; O -0.81 3.63 10.12; O 2.97 -2.37 10.13; Cu -1.32 3.60 -10.17; Cu 1.20 3.56 -10.21; Al 1.86 -1.20 10.66; Cu 3.74 -0.83 -10.20; Cu -3.81 -0.83 -10.20; Al -1.29 2.10 10.66; Cu 2.51 -3.03 -10.21; O -4.64 -0.17 10.11; O 4.74 -0.43 10.11; Al -2.54 -2.28 10.66; Cu -5.07 1.37 -10.17; O -5.24 2.54 10.09; Cu 6.28 -0.84 -10.17; Al -5.72 1.01 10.66; Cu -1.29 2.10 -12.02; Cu -0.02 -0.05 -12.35; Cu 1.20 -2.25 -12.14; Cu -1.31 -2.33 -12.14; Cu 2.49 -0.07 -12.20; Cu 1.25 2.15 -12.35; Cu -2.52 -0.13 -12.35; Cu -3.80 2.07 -12.35; Cu 3.71 -2.30 -12.35; Cu 5.02 -0.11 -12.20; Cu -5.06 -0.09 -12.20; Cu -6.31 2.11 -12.14; Cu 6.25 -2.29 -12.35"}, "run_times": ["relaxations with the learned potential PET-MAD, which propose the guest's sites, 3 runs (108 to 175 atoms): 174 to 327 s each on 16 vCPUs (AMD EPYC, Intel Xeon).", "r²SCAN relaxation, 5 runs (108 to 175 atoms): 102 to 367 s each on 8 vCPUs (AMD EPYC, AMD EPYC 9755, Intel Xeon).", "r²SCAN single point, with a search for lower electronic states, in the DFT code, 2 runs (108 to 175 atoms): 44 to 92 s each on one H200.", "r²SCAN single point, with a search for lower electronic states, in the DFT code, 8 runs (108 to 175 atoms): 897 to 2,140 s each on 16 vCPUs (AMD EPYC, AMD EPYC 9755, Intel Xeon).", "PBEsol stresses of the perfect crystal, for its lattice, in the DFT code (1 atoms): 4 s on 16 vCPUs (AMD EPYC).", "PBEsol single point, with a search for lower electronic states, in the DFT code, 2 runs (108 to 175 atoms): 293 to 796 s each on 16 vCPUs (AMD EPYC, Intel Xeon).", "PBEsol single point, with a search for lower electronic states, in the DFT code, 3 runs (108 to 175 atoms): 24 to 65 s each on one H200.", "RPBE stresses of the perfect crystal, for its lattice, in the DFT code (1 atoms): 5 s on 16 vCPUs (AMD EPYC).", "RPBE single point, with a search for lower electronic states, in the DFT code, 2 runs (108 to 175 atoms): 385 to 1,344 s each on 16 vCPUs (Intel Xeon).", "RPBE single point, with a search for lower electronic states, in the DFT code, 2 runs (108 to 175 atoms): 30 to 33 s each on one H200.", "r²SCAN relaxation, 14 runs (175 to 176 atoms): 195 to 1,321 s each on 16 vCPUs (AMD EPYC, AMD EPYC 9755, Intel Xeon, Intel Xeon 6975P-C).", "r²SCAN relaxation (175 atoms): 19 s on one H200.", "r²SCAN single point, with a search for lower electronic states, in the DFT code, in which at least one calculation stopped for want of memory, 2 runs: 167 to 336 s each on 16 vCPUs (Intel Xeon).", "r²SCAN single point, with a search for lower electronic states, in the DFT code, 2 runs (175 atoms): 664 to 766 s each on 32 vCPUs (AMD EPYC).", "r²SCAN single point, with a search for lower electronic states, in the DFT code (175 atoms): 91 s on one H100.", "PBEsol single point, with a search for lower electronic states, in the DFT code, 3 runs (175 atoms): 52 to 62 s each on one H100.", "RPBE single point, with a search for lower electronic states, in the DFT code, 4 runs (175 atoms): 55 to 60 s each on one H100."]}